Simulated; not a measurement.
{"solid": "Pd2Si", "about": "A crystal that was calculated as a possible film or rival in conductors' atomic layer deposition. It may be unstable, or no solid at these temperatures. It was relaxed from a database's structure, with no shaking. No other forms were searched, so this needn't be the lowest or the usual one.", "method": "Plane-wave PAW DFT, with no Hubbard U or spin–orbit coupling. rev-vdW-DF2 made the structures, and the other functionals are single points on those. Each energy had a search for lower electronic states, and is extrapolated to no smearing. optB88-vdW is close kin to rev-vdW-DF2, so their agreement shows little, and RPBE has no dispersion, which leaves layered and molecular crystals strained or unbound. Every functional's thermal terms come from rev-vdW-DF2's harmonic phonons (by phonopy), at a fixed volume, with no electronic, magnetic or configurational entropy. Melting, sublimation and other changes of phase are ignored.", "lab_check": "Against 26 measured enthalpies of formation of silicides and aluminides, the mean absolute error was 0.032 eV an atom (5.9% of the mean size) in rev-vdW-DF2, 0.046 (8.6%) in r²SCAN+rVV10, 0.049 (9.1%) in optB88-vdW and 0.026 (4.8%) in RPBE. In rev-vdW-DF2, 226 differences between them of over 0.1 eV an atom (0.29 on average) were 15% off, and 100% had the right sign. So rev-vdW-DF2 met our pass mark (0.07 eV an atom and 15%, with differences under 50% off and 85% right in sign). Other solids weren't checked.", "formation_in_eV_an_atom": {"from": "solid Pd and solid Si", "static_energy": {"rev-vdW-DF2": -0.669, "r²SCAN+rVV10": -0.692, "optB88-vdW": -0.605, "RPBE": -0.665}, "agreement_on_that": "The methods agree on the sign, and range over 0.09 eV an atom, or 13% of their mean.", "enthalpy_at_298_K": {"rev-vdW-DF2": -0.671, "r²SCAN+rVV10": -0.694, "optB88-vdW": -0.608, "RPBE": -0.667}, "free_energy_at_200_°C": {"rev-vdW-DF2": -0.686, "r²SCAN+rVV10": -0.709, "optB88-vdW": -0.623, "RPBE": -0.683}, "free_energy_at_300_°C": {"rev-vdW-DF2": -0.69, "r²SCAN+rVV10": -0.713, "optB88-vdW": -0.626, "RPBE": -0.686}, "free_energy_at_400_°C": {"rev-vdW-DF2": -0.693, "r²SCAN+rVV10": -0.716, "optB88-vdW": -0.63, "RPBE": -0.689}}, "in_rev-vdW-DF2": {"space_group": "P-62m (189)", "volume_in_Å³_an_atom": 14.25, "shortest_distances_in_Å": {"Pd–Pd": 2.826, "Pd–Si": 2.422}, "structure": {"cell": {"a_Å": 6.511, "b_Å": 6.511, "c_Å": 3.494, "alpha": 90.0, "beta": 90.0, "gamma": 120.0}, "fractional_positions": "Si 0.3333 0.6667 0.0000; Si 0.6667 0.3333 0.0000; Si 0.0000 0.0000 0.5000; Pd 0.7346 0.0000 0.0000; Pd 0.0000 0.7346 0.0000; Pd 0.2654 0.2654 0.0000; Pd 0.3935 0.0000 0.5000; Pd 0.0000 0.3935 0.5000; Pd 0.6065 0.6065 0.5000"}, "phonons": {"atoms_in_the_supercell": 54, "highest_in_cm⁻¹_with_no_LO–TO_splitting": 402, "zero_point_energy_in_eV_an_atom": 0.034, "entropy_at_298_K_in_J/K_a_mole_of_formula_units": 101.3}}, "doubts": ["All four functionals make solid Pd a weak ferromagnet, which the real metal isn't. The energies of formation count from that state."], "run_times": ["rev-vdW-DF2 relaxation of a crystal (9 atoms): 14 s on 16 vCPUs (Intel Xeon).", "rev-vdW-DF2 single point, with a search for lower electronic states (9 atoms): 21 s on 16 vCPUs (AMD EPYC).", "r²SCAN+rVV10 single point, with a search for lower electronic states (9 atoms): 32 s on 16 vCPUs (AMD EPYC).", "optB88-vdW single point, with a search for lower electronic states (9 atoms): 50 s on 16 vCPUs (Intel Xeon).", "RPBE single point, with a search for lower electronic states (9 atoms): 23 s on 16 vCPUs (Intel Xeon).", "rev-vdW-DF2 forces for phonopy's finite displacements, in the DFT code (54 atoms): 277 s on 16 vCPUs (AMD EPYC)."]}